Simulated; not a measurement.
{"formula": "Ba2LaTeO6", "space_group": "C2/m", "property": "a calculation that gave no result", "of": {"calculation": "the spins' linear response", "settings": {"transition": "Curie", "functional": "r2SCAN"}}, "method": {"name": "the spins' linear response, for the crystal as relaxed in r²SCAN", "program": "dft"}, "notes": ["The remaining notes are on the crystal's structure and ground state.", "Without a U, r²SCAN can turn an insulating oxide or halide with moments into a metal.", "r²SCAN can give a metal moments that are too large, or that the real one lacks, and can choose the wrong order."], "caution": "The crystal's structure or ground state is in some doubt; see the notes after the results.", "structure": {"cell": {"a": 10.652, "b": 6.162, "c": 6.232, "beta": 125.16}, "sites": [["Ba", "4i", 0.2478, 0, 0.7404], ["La", "2a", 0, 0, 0], ["Te", "2d", 0, 0.5, 0.5], ["O", "4i", 0.2687, 0, 0.1954], ["O", "8j", 0.0405, 0.2645, 0.31]], "relaxed_in": "r²SCAN", "starting_structure": "a calculated one from the Alexandria database"}, "ground_state": {"method": "r²SCAN", "program": "dft", "energy_above_hull_meV_per_atom": 136, "magnetic_order": "ferromagnetic", "kind_of_order_is_decided_in_this_method": false}, "notes_on_the_results": {"notes": ["The calculation in r²SCAN gave no ordering temperature. In this calculation the moments die, so there is nothing to couple.", "The remaining notes are on the crystal's structure and ground state.", "The magnetic order is undecided, since no order with opposed spins was tried.", "By the formula's charges, its Te has a partly filled s shell, so in the real crystal those ions may split into two valences, and have no moments. In our tests the lowest forms of BaBiO₃, SrBiO₃ and BiO₂ had two Bi sites and no moments."]}, "run_times": {"this_calculation": ["r²SCAN single point (10 atoms, 96 k-points, spin-polarised, light settings): 26 s on 4 vCPUs (Intel Xeon)."]}}